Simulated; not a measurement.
{"formula": "RbMgAsI6", "space_group": "P312", "property": "point defect", "of": {"defect": "Al on Mg's site"}, "method": {"name": "r²SCAN+rVV10 supercell at one k-point, searched from several starting structures in PBEsol, corrected for its size, and set against HSE06's band edges", "program": "VASP 6.6.1, with our DFT code for the band edges and the permittivity, and pydefect 0.10.1 for the correction"}, "notes": ["Charges from +1 to −1 were calculated, in a supercell of 54 atoms whose images lie 12.9 Å apart. There, at one mean-value k-point, away from Γ, VASP relaxed eleven defect structures with PBEsol, and then, with r²SCAN+rVV10, the best at each charge that the defect held. A relaxation stops, often at its first step in the second functional, once it is predicted to gain under 4 meV more in the first or 8 meV in the second, and that gain is counted. One that runs out of steps may have up to 50 meV left. The size correction (after Kumagai and Oba) uses a static permittivity of 5.6 to 13.1 by axis.", "Only the nearest neighbours are listed, so longer bonds may be left out.", "The remaining notes are on the crystal's structure and ground state.", "The gap of a halide in r²SCAN+rVV10 is typically 25 to 35% too narrow, by our tests.", "With spin–orbit coupling a gap in r²SCAN+rVV10 is usually too narrow, so it needn't be nearer the real one than the gap without."], "caution": "Some of these results are doubtful; see the notes after them.", "structure": {"cell": {"a": 7.432, "c": 7.933}, "sites": [["Rb", "1a", 0, 0, 0], ["Mg", "1d", "1/3", "2/3", 0.5], ["As", "1f", "2/3", "1/3", 0.5], ["I", "6l", 0.3695, 0.003, 0.7104]], "relaxed_in": "r²SCAN+rVV10", "starting_structure": "a calculated one from the Alexandria database"}, "values": {"stable_charges": null, "transition_levels": null, "formation_energy_with_fermi_level_at_valence_band_top_eV": null, "formation_energy_with_fermi_level_in_mid_gap_eV": null}, "ground_state": {"method": "r²SCAN+rVV10", "program": "our DFT code", "energy_above_hull_meV_per_atom": 56, "magnetic_order": "none"}, "notes_on_the_results": {"notes": ["The band edges are HSE06's, by our DFT code, 3.2 eV apart. Aligned by the mean electrostatic potential, HSE06's valence-band top lies 0.28 eV below r²SCAN+rVV10's, and its conduction-band bottom 0.22 eV above r²SCAN+rVV10's, whose gap is 2.71 eV with the supercell's settings. These values leave out spin–orbit coupling, which narrows the ground state's gap by 0.27 eV. Unless it is said below, a deep level stays put while those edges move, so its depth changes by that edge's shift.", "The defect's levels aren't settled, since at a charge of −1 the whole cell rearranged. Started from the same rearrangement, the perfect supercell gains nothing that matters in PBEsol, so the rearrangement is the defect's own, and reaches too far for this cell.", "The study goes on without counting those runs of the defect, so none of the numbers below is settled. That leaves no calculated state at a charge of −1, though one there may be stable. It may lie far lower, so any formation energy below may be far too high, and any charge beyond those that were calculated is a guess. As the Fermi level rises through the gap, the defect's charge goes from +1 to 0. (+1/0) lies 1.84 eV above the valence-band top and 1.38 eV below the conduction-band bottom: its electron traps itself on a single As (one with 6 I neighbours). That comes from the closed shell's own orbital, counted from the band edge, which avoids the self-interaction that spreads such a carrier. This level moves with that edge, so HSE06's shift is no part of its depth. A missing state could only deepen the donor level.", "At a charge of +1, it has 6 I at 2.77 Å, where Mg had 6 I at 2.90 Å. At a charge of 0 the defect has the trapped electron. 52% of its orbital is on one As, with 34% in all on two I nearby. The As's 6 bonds to I, of 2.82 to 2.95 Å, change by between −0.02 and +0.51 Å. The As moves 0.19 Å relative to those neighbours. A bond breaks between one As and one I, which part from 2.82 to 3.33 Å.", "Formation energy, not settled: 0.95 eV with the Fermi level in mid-gap (−0.66 eV at the valence-band top and 1.18 eV at the conduction-band bottom), with chemical potentials, counted from the elements at 0 K, of −2.47 eV for Al and −3.14 eV for Mg, in equilibrium with elemental As, solid AsI₃ from the Materials Project, solid MgI₂ from the Materials Project, solid Rb₃As₂I₉ from Alexandria and solid RbAlI₄ (structure by analogy). By these energies the crystal can't form from I₂ at 1000 K and 1 bar (−1.06 eV for I), so, of the growths that its competing phases allow, the one that needs the least of that gas is taken, whether or not it is the best. Where the energy is below zero, the defect would form until it had moved the Fermi level. These energies put the crystal 56 meV per atom above its competing phases of other formulas, so it is taken as level with them, which narrows the chemical potentials' range or fixes them.", "At a charge of 0 the defect can capture a hole from the valence-band top, which frees 1.84 eV. Its luminescence isn't settled, since its levels aren't, so these numbers are only for information. The atoms then move, by 11.9 amu^½ Å in mass-weighted distance, and give 0.97 eV to phonons, so the emission peaks at 0.87 eV. Of that relaxation, 0.24 eV is the correction for the cell's size, mostly for the ions' polarisation beyond it. The motion and its forces are only those within the cell. By the forces that set off that motion, the phonons' mean energy is 10 meV, and so the Huang–Rhys factor is 95. That makes the band 0.23 eV wide at half its height in the cold, and 0.53 eV at 300 K. The two states' parabolas cross 0.20 eV up, which is the classical barrier to capture without light. Any error in HSE06's gap passes into these energies.", "At a charge of −1 at least one starting structure didn't settle, or rearranged the whole cell, and is left out.", "These further numbers aren't settled. A state at a charge of −1 isn't counted, since the whole cell rearranged. If it is counted, then by r²SCAN+rVV10's own states, at +1, 0 and −1, without the trapped one, (0/−1) lies 0.46 eV below the conduction-band bottom."], "on_the_method": {"known_error": "Twenty donors' levels were 0.15 eV from measured ones on average, but the seven deeper than 0.1 eV were 0.4 off and the worst 1.4; formation energies were 0.5 eV off for Schottky and Frenkel pairs, nearly all in halides, and a like calculation of neutral oxygen vacancies was 0.8 eV off."}}, "run_times": {"this_property": ["Our DFT code, r²SCAN single point, 2 runs (9 atoms): 11 s (3×3×3 k-mesh) and 23 s (5×5×5 k-mesh) on 4 vCPUs (Intel Xeon).", "Our DFT code, r²SCAN single point with band energies, 4 runs (9 atoms): from 13 s (4×4×4 k-mesh, bands at 4 k-points) to 30 s (3×3×3 k-mesh, bands at 36 k-points) on 4 vCPUs (Intel Xeon), summing to 1.7 min.", "Our DFT code, HSE06 single point with band energies (9 atoms, 3×3×3 k-mesh, bands at 4 k-points): 74 s on 16 vCPUs (Intel Xeon).", "Our DFT code, r²SCAN DFPT Γ-point phonons, permittivity and Born charges with their ground state (9 atoms, 4×4×4 k-mesh, further k-points of its own for the field's response): 75 s on 16 vCPUs (Intel Xeon).", "pydefect, finite-size charge corrections, 16 runs: 2 to 4 s each on 4 vCPUs (AMD EPYC), summing to 41 s.", "Its runs, timed or not, include those on the perfect crystal, and any on an element, but not those behind its hull of competing phases."]}}